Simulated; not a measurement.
{"what": "Modifying a surface, as before an etch: N replaced by O, on bare ZrN(100)", "coverage": "8 exchanges in the cell, which is 9.5 per nm², or 1 for each (1×1) cell of the unreconstructed face", "series": "The coverage changes, through 1, 2, 4, 6 and 8 in the cell.", "method": "Plane-wave PAW DFT in our DFT code, with a smooth cutoff centred on 570 eV, a shifted 4×4 mesh, a dipole correction, and Gaussian smearing of 0.2 eV, extrapolated to zero. Slabs and gases were relaxed in r²SCAN+rVV10. RPBE and rev-vdW-DF2 are single points on the r²SCAN+rVV10 structures and lattice, and of those only rev-vdW-DF2 has dispersion. The cell keeps the untreated lattice, so a modified layer can be strained. Energies have no zero-point, thermal or spin–orbit terms, and none is a barrier. Each slab's energy had a search for lower electronic states, spin-polarised ones included. Each gas is the lowest of a few shapes, in each functional's own lowest spin, which needn't be the measured ground state.", "starting_surface": "Zr₃₂N₃₂, over 83.8 Å². The slab was cut from the bulk crystal, with 4 atomic layers. The lowest 2 are held at the bulk's places.", "search": "Basin hopping with short anneals, on the learned potentials PET-MAD-XS and PET-MAD-S (1.6), which have no spin, tried 19,857 structures, with the added atoms on the surface, in its bonds and beneath it. The lowest structures on like materials were also tried here, first on a learned potential. The structure shown was missed by this coverage's own search, and made from the lowest on a material with other elements of the same groups. The surface's own atoms could move, but none was added or lost beyond the exchange, which fixes only the net composition. A structure didn't count if a molecule had come off, if two like added atoms had bonded, if one lay among the held atoms, or if it stood over 6 Å above the starting top. DFT calculated 17 of them and relaxed 10, with PET-MAD-S choosing the optimiser's steps. DFT ranked them without spin, apart from the few that had a search for lower states, and then tried 10 of the others again with spin. The lowest in this cell needn't be the real surface's form, nor one that it can reach.", "known_errors": "This surface's values haven't been checked against measurements. On elemental metals, r²SCAN+rVV10 overbound 14 measured adatoms by a mean 12% of their bonds (0.41 eV), and RPBE erred by 5%. Against nine measured enthalpies of reactions among main-group gases, the bare electronic energies were off by a mean 2% (0.16 eV) in r²SCAN+rVV10, 8% in RPBE, 5% in rev-vdW-DF2 and 2% in HSE06. Against four of tungsten's fluorides, which also lack spin–orbit coupling, r²SCAN+rVV10 overbound by a mean 7% (0.9 eV). Removal energies haven't been checked against measurements, and aren't etch rates. They can jump by several eV between coverages, with how well the hole heals. Of about 1,600 whose remaining atoms another calculation also reached, a fifth were over 10% lower with the rest in its lowest known form. RPBE's removal energies can be far below the others'. In one test each on Si, TiN and HfO₂, relaxing the slabs in RPBE at its own volume raised them by 1, 5 and 19% (up to 0.65 eV), which closed under a fifth of that difference. A second search, twice as hard and from another seed, ended over 0.05 eV a cell above or below the first in 3 of 78 plain overlayers, and in 33 of 76 rebuilt layers. Those 33 differed by a median 3% of the mean reaction energy (0.04 eV), and four by over 10%. On the same structures and one k-point, VASP differed from our DFT code by a mean 0.7% in both 173 reaction energies (0.01 eV) and 100 removal energies (0.03 eV). Lower structures can still have been missed. A rebuilt layer's shift of levels depends on the structure that its search ended in, which all the methods share. In 76 such layers a second search moved it by a mean 22% (0.24 eV) in r²SCAN+rVV10, and by up to 2 eV, with a change of sign. It moved 78 plain overlayers' shifts by a mean 4%, and seven of those by 0.05 to 0.5 eV.", "lowest_structure_in_r²SCAN+rVV10": "Back bonds broken in the cell, besides those of the atoms that were exchanged: 4. Added atoms that lie beneath a neighbour: 2. Atoms other than H, N, O, S and halogens that lie over 1.2 Å from the starting places that they best match: 4 Zr (up to 2.0 Å).", "reaction_energies_eV (negative is downhill)": [{"reaction": "N(surface) + H₂O(g) + 1/2 H₂(g) → O(surface) + NH₃(g)", "mean_from_the_starting_surface": {"r²SCAN+rVV10": -0.17, "RPBE": -0.23, "rev-vdW-DF2": 0.0}, "methods_on_its_sign": "too near zero to tell", "mean_from_6_to_8_in_the_cell": {"r²SCAN+rVV10": -0.28, "RPBE": -0.63, "rev-vdW-DF2": 0.2}}, {"reaction": "N(surface) + 1/2 O₂(g) → O(surface) + 1/2 N₂(g)", "mean_from_the_starting_surface": {"r²SCAN+rVV10": -1.66, "RPBE": -1.79, "rev-vdW-DF2": -1.58}, "methods_on_its_sign": "they agree"}], "taking_off_an_atom": {"about": "The energy to take one atom of the surface into the gas, alone or with ligands from within 5 Å. PET-MAD-S ranked up to 12 unlike atoms that have enough within that reach, mostly with only their own and the nearest others, and DFT relaxed what the easiest of those left behind. That had no further search, so each value is an upper bound on its reaction's energy in this cell. A lone atom was taken from a modified site. Bonds and moves are net changes, since a like atom can drop into the hole. Only these products were tried.", "from_this_surface": [{"leaves_as": "Zr(g)", "its_unpaired_electrons_in_r²SCAN+rVV10": 4, "energy_eV": {"r²SCAN+rVV10": 9.14, "RPBE": 8.22, "rev-vdW-DF2": 9.44}, "methods_on_the_sign": "they agree", "bonds_cut": {"Zr–N": 2, "Zr–Zr": 1, "Zr–O": 1}, "atoms_tried": 5, "largest_move_of_the_rest_Å": 0.32, "doubts": ["Some of these results are doubtful; see the notes after them."], "with_the_rest_in_its_lowest_known_form": {"about": "Another calculation reached a lower structure of the remaining atoms, by taking Zr off the surface with N replaced by O (8 in the cell), in another structure of that surface. Getting there from this one may take several hops, which weren't calculated.", "energy_eV": {"r²SCAN+rVV10": 7.3, "RPBE": 7.17, "rev-vdW-DF2": 7.06}}, "notes_on_the_results": {"doubts": ["It's magnetic in r²SCAN+rVV10 (0.9 μB over all atoms) but hardly or not at all in RPBE, so that may be r²SCAN's known excess of magnetism."]}}, {"leaves_as": "ZrO₂(g)", "its_unpaired_electrons_in_r²SCAN+rVV10": 0, "energy_eV": {"r²SCAN+rVV10": 10.64, "RPBE": 8.54, "rev-vdW-DF2": 10.1}, "methods_on_the_sign": "they agree", "bonds_cut": {"Zr–Zr": 1, "Zr–O": 5}, "its_ligands": "It had 2 of its 2 ligands already.", "atoms_tried": 5, "largest_move_of_the_rest_Å": 0.4, "with_the_rest_in_its_lowest_known_form": {"about": "Another calculation reached a lower structure of the remaining atoms, by taking ZrO₂ off the surface with N replaced by O (8 in the cell), in another structure of that surface. Getting there from this one may take several hops, which weren't calculated.", "energy_eV": {"r²SCAN+rVV10": 9.97, "RPBE": 8.06, "rev-vdW-DF2": 8.78}}}, {"leaves_as": "NO(g)", "its_unpaired_electrons_in_r²SCAN+rVV10": 1, "energy_eV": {"r²SCAN+rVV10": 11.62, "RPBE": 10.1, "rev-vdW-DF2": 11.06}, "methods_on_the_sign": "they agree", "bonds_cut": {"Zr–N": 4, "Zr–O": 2}, "its_ligands": "It had none of its 1 ligand, and took 1 from other atoms.", "atoms_tried": 1, "largest_move_of_the_rest_Å": 0.22, "doubts": ["Some of these results are doubtful; see the notes after them."], "with_the_rest_in_its_lowest_known_form": {"about": "Another calculation reached a lower structure of the remaining atoms, by taking NO off the surface with N replaced by O (8 in the cell), in another structure of that surface. Getting there from this one may take several hops, which weren't calculated.", "energy_eV": {"r²SCAN+rVV10": 10.72, "RPBE": 9.27, "rev-vdW-DF2": 9.81}}, "notes_on_the_results": {"doubts": ["It's magnetic in r²SCAN+rVV10 (0.8 μB over all atoms) but hardly or not at all in RPBE, so that may be r²SCAN's known excess of magnetism."]}}], "from_the_starting_surface": [{"leaves_as": "Zr(g)", "its_unpaired_electrons_in_r²SCAN+rVV10": 4, "energy_eV": {"r²SCAN+rVV10": 8.88, "RPBE": 8.31, "rev-vdW-DF2": 9.48}, "methods_on_the_sign": "they agree", "bonds_cut": {"Zr–N": 5}, "atoms_tried": 1, "largest_move_of_the_rest_Å": 0.18}]}, "the_modified_layer": {"about": "All in r²SCAN+rVV10, as means over each group. For the surface's own atoms, two numbers are the values before and after the modification. Bonds are judged by distance. A back bond joins two of the starting surface's atoms, other than H and terminal groups, and counts as broken once it's 25% longer or another atom has gone into it. ICOHP (more negative for a stronger covalent bond, and not a bond energy) and the bond order ICOBI come from our DFT code's own, still provisional projection, and compare only between bonds of the same elements. Bader's charges are left out where their basins are in doubt. Löwdin's depend on the projection, and show only trends.", "added_atoms": [{"atoms": "4 O, bonded to 3 Zr", "height_over_those_Å": 0.79, "Bader_charge_e": -1.35, "Löwdin_charge_e": -0.69, "O–Zr": {"length_Å": 2.099, "range_Å": [2.07, 2.16], "ICOHP_eV": -4.58, "ICOBI": 0.62}}, {"atoms": "2 O, bonded to 4 Zr, with at least one of those over 0.6 Å above it", "height_over_those_Å": 0.26, "Bader_charge_e": -1.42, "Löwdin_charge_e": -0.72, "O–Zr": {"length_Å": 2.174, "range_Å": [2.11, 2.24], "ICOHP_eV": -3.62, "ICOBI": 0.44}}, {"atoms": "2 O, bonded to 2 Zr", "height_over_those_Å": 0.97, "Bader_charge_e": -1.28, "Löwdin_charge_e": -0.67, "O–Zr": {"length_Å": 1.964, "ICOHP_eV": -6.63, "ICOBI": 0.95}}], "lowest_and_highest_added_atom_over_the_starting_top_Å": [-0.2, 1.68], "mean_distance_to_the_nearest_like_added_atom_Å": {"O": 2.69}, "the_surface's_atoms": [{"atoms": "4 Zr, bonded to 1 O of the added atoms", "rise_Å": 0.03, "Bader_charge_e": [1.95, 1.5], "change_of_Löwdin_charge_e": -0.15, "back_bonds_an_atom": {"before": 5.5, "kept": 3.0, "lost_in_the_exchange": 2.5, "new": {"Zr": 0.5}}, "kept_back_bonds": {"to": "N", "length_Å": [2.269, 2.257], "ICOHP_eV": [-3.41, -3.52], "ICOBI": [0.493, 0.525]}}, {"atoms": "1 Zr, bonded to 2 O of the added atoms", "rise_Å": 0.88, "Bader_charge_e": [1.99, 2.41], "change_of_Löwdin_charge_e": 0.42, "back_bonds_an_atom": {"before": 5.0, "kept": 2.0, "broken": 1.0, "lost_in_the_exchange": 2.0}, "kept_back_bonds": {"to": "N", "length_Å": [2.293, 2.133], "ICOHP_eV": [-3.58, -5.05], "ICOBI": [0.555, 0.777]}}, {"atoms": "2 Zr, bonded to 3 O of the added atoms", "rise_Å": 0.06, "Bader_charge_e": [1.99, 2.01], "change_of_Löwdin_charge_e": 0.15, "back_bonds_an_atom": {"before": 5.0, "kept": 2.0, "lost_in_the_exchange": 3.0}, "kept_back_bonds": {"to": "N", "length_Å": [2.229, 2.188], "ICOHP_eV": [-3.85, -4.28], "ICOBI": [0.621, 0.663]}}, {"atoms": "3 Zr, bonded to 4 O of the added atoms", "rise_Å": 0.8, "Bader_charge_e": [1.99, 1.89], "change_of_Löwdin_charge_e": 0.19, "back_bonds_an_atom": {"before": 5.0, "kept": 0.0, "broken": 1.0, "lost_in_the_exchange": 4.0, "new": {"Zr": 1.3}}}], "broken_back_bonds_in_the_cell": 4}, "levels_eV": {"work_function_before_and_after": {"r²SCAN+rVV10": [2.29, 3.55], "RPBE": [2.13, 3.39], "rev-vdW-DF2": [2.72, 3.85]}, "its_change": {"r²SCAN+rVV10": 1.26, "RPBE": 1.26, "rev-vdW-DF2": 1.13}}, "other_structures": {"others_that_r²SCAN+rVV10_relaxed_to_within_0.01_to_0.2_eV_a_cell": 0, "some_with_other_sites_or_bonds (which needn't be the next lowest)": [{"r²SCAN+rVV10_energy_above_this_one_eV_a_cell": 0.58, "added_atoms": "4 O bonded to 2 Zr; 4 O bonded to 5 Zr. Broken bonds of the surface's own: 0."}, {"r²SCAN+rVV10_energy_above_this_one_eV_a_cell": 0.69, "added_atoms": "7 O bonded to 5 Zr; 1 O bonded to 2 Zr. Broken bonds of the surface's own: 0."}, {"r²SCAN+rVV10_energy_above_this_one_eV_a_cell": 0.77, "added_atoms": "6 O bonded to 5 Zr; 1 O bonded to 2 Zr; 1 O bonded to 6 Zr, with at least one of those over 0.6 Å above it. Broken bonds of the surface's own: 0."}]}, "structure": {"about": "Relaxed in r²SCAN+rVV10, in Cartesian Å, and without its 32 deepest atoms.", "cell": [[9.154, 0.0, 0.0], [0.0, 9.154, 0.0], [0.0, 0.0, 26.0]], "added": ["O 2.41 6.90 10.59", "O 9.03 4.54 10.59", "O 3.75 1.07 10.12", "O 7.70 1.22 10.12", "O 5.55 8.25 10.10", "O 5.90 3.19 10.10", "O 1.92 0.01 8.72", "O 0.37 2.28 8.72"], "others": ["Zr 1.14 5.72 9.65", "Zr 3.54 8.14 9.60", "Zr 7.90 3.30 9.60", "Zr 5.72 1.14 9.51", "N 2.55 4.32 8.87", "N 8.89 7.12 8.87", "Zr 4.75 4.40 8.86", "Zr 6.69 7.04 8.86", "Zr 2.52 2.16 8.83", "Zr 8.92 0.13 8.83", "Zr 2.29 4.59 6.66", "Zr 0.00 6.85 6.66", "N 2.26 6.84 6.65", "N 0.03 4.61 6.65", "N 2.33 2.26 6.64", "N 9.12 0.03 6.64", "N 6.85 6.90 6.63", "N 4.60 4.55 6.63", "Zr 4.52 6.79 6.56", "Zr 6.93 4.65 6.56", "Zr 0.07 2.36 6.55", "Zr 2.22 9.08 6.55", "Zr 6.84 9.15 6.55", "Zr 4.60 2.30 6.55"]}, "run_times": ["r²SCAN+rVV10 relaxation of the starting surface in our DFT code, with other functionals' single points (64 atoms): 1,320 s on 16 vCPUs (AMD EPYC).", "r²SCAN+rVV10 relaxations of a gas in our DFT code, with other functionals' single points, 8 runs (1 to 4 atoms): 29 to 800 s each on 8 vCPUs (AMD EPYC, AMD EPYC 9755, Intel Xeon).", "relaxations with the treatment undone, on the learned potential PET-MAD-S (1.6): 52 s on 32 vCPUs (AMD EPYC 9755).", "r²SCAN+rVV10 relaxations of the surfaces that products leave behind, in our DFT code, with other functionals' single points, 2 runs (61 to 63 atoms): 654 to 11,112 s each on 32 vCPUs (AMD EPYC 9755, Intel Xeon).", "basin hopping on the learned potentials PET-MAD-XS and PET-MAD-S (1.6), 2 runs (64 atoms): 1,106 to 1,301 s each on 16 vCPUs (AMD EPYC).", "r²SCAN+rVV10 relaxations of a coverage's candidates in our DFT code, with other functionals' single points, 3 runs (64 atoms): 1,081 to 3,332 s each on 32 vCPUs (AMD EPYC, AMD EPYC 9755, Intel Xeon 6975P-C).", "relaxations with a learned potential, and not DFT (64 atoms): 1 s on one shared H100."]}